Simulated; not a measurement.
{"formula": "Na4Al3Si3O12", "space_group": "P-43n", "property": "band gap and magnetic moments under pressure", "method": {"name": "r²SCAN, from cells of slightly less and more volume with the shape and atoms relaxed, at 0 K", "program": "dft", "known_error": "In our tests of r²SCAN on nine mostly stiff crystals without moments, the gap's dE/d ln V was on average 1.0 eV from the measured one and its dE/dP 7 meV per GPa, though a soft crystal's error per GPa can be many times that, and those tests say nothing of a magnet's slopes."}, "notes": ["The remaining notes are on the crystal's structure and ground state.", "r²SCAN can choose the wrong magnetic order, or give one to a crystal that really has none."], "caution": "The crystal's structure or ground state is in some doubt; see the notes after the results.", "structure": {"cell": {"a": 8.865}, "sites": [["Na", "8e", 0.176, 0.176, 0.176], ["Al", "6c", 0.25, 0.5, 0], ["Si", "6d", 0.25, 0, 0.5], ["O", "24i", 0.0647, 0.3615, 0.6488]], "relaxed_in": "r²SCAN", "starting_structure": "a calculated one from the Materials Project"}, "values": {"gap_slope_with_pressure_meV_per_GPa": null, "gap_slope_with_log_volume_eV": null, "least_direct_gap_slope_with_log_volume_eV": null, "log_moment_slope_with_log_volume": null, "hydrostatic_bulk_modulus_GPa": 30.3}, "ground_state": {"method": "r²SCAN", "program": "dft", "energy_above_hull_meV_per_atom": 26, "band_gap_eV": 0.09, "magnetic_order": "ferromagnetic", "kind_of_order_is_decided_in_this_method": false}, "notes_on_the_results": {"notes": ["With 1% less and more volume (steps of 0.01 in ln V), and the shape and atoms relaxed, in the same magnetic order, the pressure changes by +0.31 and −0.30 GPa, which is a bulk modulus of 30.3 GPa.", "The r²SCAN gap falls under 0.05 eV, which counts as none, when stretched, so no slope is given. From the squeezed cell to the stretched one, the conduction bands begin 0.144, 0.095 and 0.043 eV above the top of the valence bands.", "The moments are too weak for a slope, at 0.046 μB per atom. From the squeezed cell to the stretched one, the integral of the spin density's size is 0.046, 0.046 and 0.046 μB per atom.", "The remaining notes are on the crystal's structure and ground state.", "The magnetic order is undecided, since no order with opposed spins was tried.", "In r²SCAN, a gap as narrow as this crystal's is often half the real one, or less."]}, "run_times": {"this_property": ["r²SCAN relaxation in a fixed cell, 3 runs (44 atoms, 128 k-points, spin-polarised): from 67 s (2 steps) to 2.5 min (4 steps) on 16 vCPUs (AMD EPYC), summing to 5.5 min.", "r²SCAN single point with band energies, 6 runs (44 atoms, 128 k-points, spin-polarised): from 50 s (bands at 19 k-points) to 2.1 min (bands at 36 k-points) on 16 vCPUs (AMD EPYC), summing to 8.5 min.", "Together these used 3.7 vCPU-hours."]}}